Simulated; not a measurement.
{"material": "amorphous Zr₀.₆Hf₀.₄O₁.₂₂N₀.₅₂ on 4H-SiC", "family": "amorphous insulators on GaN and silicon carbide", "design": {"channel": "4H-SiC", "host": "Zr", "guest": "Hf", "share": 0.4, "nitrogen": 0.3}, "what": "one periodic stack of amorphous Zr₀.₆Hf₀.₄O₁.₂₂N₀.₅₂ and 4H-SiC(0001), with two interfaces", "formula": "Hf14Zr21C120H24N22O49Si120", "method": "Quenched from the melt with the learned potential PET-MAD, and partly relaxed in r²SCAN with the channel's inner planes held. The barriers use this stack's line-up, HSE06 edges for the channel, and dielectric-dependent PBE0 edges for the vibrating glass. The channel is two mirrored halves, whose backs are capped with hydrogen and face each other across a gap.", "check_against_measurements": {"summary": "Barriers for holes were compared with 18 photoemission values from three groups, mostly of simple oxides on GaN. A change of insulator within one group's values was 0.63 eV off, against 1.03 eV for predicting no change, but among the metal oxides alone it was hardly better than predicting no change. Barriers for electrons failed the same check (1.6 eV off, no better than no change), and oxynitrides, the interface's own dipole and the other properties are unchecked.", "properties": {"barrier for holes": {"bar": "missed, with an error in a change of 0.63 eV, where 0.5 was allowed and predicting no change gives 1.03", "least_change_taken_as_resolved": "0.65 eV"}}, "failed": {"barrier for electrons": "an error in a change of 1.63 eV, against a bar of 0.50 and 1.60 for predicting no change"}}, "known_limit": "Against 12 measured cases on GaN and SiC, ten of this method's conduction edges were within about 0.8 eV, as often high as low. MgO's was about 3 eV too low, and that of an oxide of Al and Ti 1.5 eV too high. So a change in the barrier for electrons between insulators was no better than predicting none.", "caveats": ["By our own rule, a cell is partly crystallised if its cations' strongest Bragg peak is over half a perfect crystal's. Glassy ones have 0.15 to 0.4 of it, and some lie between.", "The hybrid's gaps of these glasses can miss those of real films by about 2 eV either way. Silica's is 9.9 eV against a measured 8.9 (Afanas'ev and Stesmans, 2000), and MgO's barriers on GaN are 2.3 eV for holes and 0.1 for electrons, against a measured 1.2 and 2.8 (Supardan and colleagues, 2019)."], "quench_ps": 13.8, "partly_crystallised": false, "strongest_bragg_peak_of_the_cations": 0.218, "barriers_ev": {"electrons": 0.216, "holes": 0.588}, "r2scan_gap_at_one_k_point_ev": 1.813, "largest_force_left_ev_angstrom": 0.106, "structure_from_learned_potential": {"lattice_angstrom": [[9.228, 5.328, 0.0], [-9.228, 5.328, 0.0], [0.0, 0.0, 43.764]], "sites_fractional": [["Si", 0.9998, 0.5049, 0.6256], ["Si", 0.1746, 0.8391, 0.6253], ["Si", 0.0029, 0.0105, 0.628], ["Si", 0.1696, 0.3398, 0.6244], ["Si", 0.3361, 0.6687, 0.6258], ["Si", 0.3381, 0.1716, 0.6257], ["Si", 0.5011, 0.5022, 0.6257], ["Si", 0.6671, 0.8343, 0.6282], ["Si", 0.5055, 0.0083, 0.6276], ["Si", 0.67, 0.3396, 0.627], ["Si", 0.8372, 0.6717, 0.6264], ["Si", 0.8338, 0.1712, 0.6264], ["C", 0.1695, 0.6698, 0.6119], ["C", 0.3379, 0.0051, 0.6117], ["C", 0.17, 0.1714, 0.6121], ["C", 0.3365, 0.5046, 0.6109], ["C", 0.5025, 0.8376, 0.6131], ["C", 0.5026, 0.3369, 0.6117], ["C", 0.6695, 0.6701, 0.6126], ["C", 0.8334, 0.0023, 0.613], ["C", 0.6694, 0.1726, 0.612], ["C", 0.8351, 0.5053, 0.6117], ["C", 0.0048, 0.8405, 0.6133], ["C", 0.0009, 0.3377, 0.6118], ["Si", 0.1672, 0.6671, 0.5685], ["Si", 0.3343, 0.001, 0.5686], ["Si", 0.167, 0.167, 0.5687], ["Si", 0.334, 0.501, 0.5682], ["Si", 0.5008, 0.8343, 0.5693], ["Si", 0.5005, 0.3338, 0.5686], ["Si", 0.6673, 0.6674, 0.569], ["Si", 0.8329, 0.9999, 0.5693], ["Si", 0.6669, 0.1675, 0.569], ["Si", 0.8332, 0.5007, 0.5686], ["Si", 0.0007, 0.8348, 0.5692], ["Si", 0.9996, 0.3339, 0.5686], ["C", 0.1667, 0.5, 0.5544], ["C", 0.3333, 0.8333, 0.5544], ["C", 0.1667, 1.0, 0.5544], ["C", 0.3333, 0.3333, 0.5544], ["C", 0.5, 0.6667, 0.5544], ["C", 0.5, 0.1667, 0.5544], ["C", 0.6667, 0.5, 0.5544], ["C", 0.8333, 0.8333, 0.5544], ["C", 0.6667, 1.0, 0.5544], ["C", 0.8333, 0.3333, 0.5544], ["C", 0.0, 0.6667, 0.5544], ["C", 0.0, 0.1667, 0.5544], ["Si", 0.1667, 0.5, 0.5111], ["Si", 0.3333, 0.8333, 0.5111], ["Si", 0.1667, 1.0, 0.5111], ["Si", 0.3333, 0.3333, 0.5111], ["Si", 0.5, 0.6667, 0.5111], ["Si", 0.5, 0.1667, 0.5111], ["Si", 0.6667, 0.5, 0.5111], ["Si", 0.8333, 0.8333, 0.5111], ["Si", 0.6667, 1.0, 0.5111], ["Si", 0.8333, 0.3333, 0.5111], ["Si", 0.0, 0.6667, 0.5111], ["Si", 0.0, 0.1667, 0.5111], ["C", 0.1667, 0.6667, 0.4967], ["C", 0.3333, 0.0, 0.4967], ["C", 0.1667, 0.1667, 0.4967], ["C", 0.3333, 0.5, 0.4967], ["C", 0.5, 0.8333, 0.4967], ["C", 0.5, 0.3333, 0.4967], ["C", 0.6667, 0.6667, 0.4967], ["C", 0.8333, 0.0, 0.4967], ["C", 0.6667, 0.1667, 0.4967], ["C", 0.8333, 0.5, 0.4967], ["C", 0.0, 0.8333, 0.4967], ["C", 0.0, 0.3333, 0.4967], ["Si", 0.1667, 0.6667, 0.4536], ["Si", 0.3333, 0.0, 0.4536], ["Si", 0.1667, 0.1667, 0.4536], ["Si", 0.3333, 0.5, 0.4536], ["Si", 0.5, 0.8333, 0.4536], ["Si", 0.5, 0.3333, 0.4536], ["Si", 0.6667, 0.6667, 0.4536], ["Si", 0.8333, 0.0, 0.4536], ["Si", 0.6667, 0.1667, 0.4536], ["Si", 0.8333, 0.5, 0.4536], ["Si", 0.0, 0.8333, 0.4536], ["Si", 0.0, 0.3333, 0.4536], ["C", 1.0, 0.5, 0.4393], ["C", 0.1667, 0.8333, 0.4393], ["C", 0.0, 0.0, 0.4393], ["C", 0.1667, 0.3333, 0.4393], ["C", 0.3333, 0.6667, 0.4393], ["C", 0.3333, 0.1667, 0.4393], ["C", 0.5, 0.5, 0.4393], ["C", 0.6667, 0.8333, 0.4393], ["C", 0.5, 1.0, 0.4393], ["C", 0.6667, 0.3333, 0.4393], ["C", 0.8333, 0.6667, 0.4393], ["C", 0.8333, 0.1667, 0.4393], ["Si", 1.0, 0.5, 0.3961], ["Si", 0.1667, 0.8333, 0.3961], ["Si", 0.0, 0.0, 0.3961], ["Si", 0.1667, 0.3333, 0.3961], ["Si", 0.3333, 0.6667, 0.3961], ["Si", 0.3333, 0.1667, 0.3961], ["Si", 0.5, 0.5, 0.3961], ["Si", 0.6667, 0.8333, 0.3961], ["Si", 0.5, 1.0, 0.3961], ["Si", 0.6667, 0.3333, 0.3961], ["Si", 0.8333, 0.6667, 0.3961], ["Si", 0.8333, 0.1667, 0.3961], ["C", 0.1667, 0.6667, 0.3816], ["C", 0.3333, 0.0, 0.3816], ["C", 0.1667, 0.1667, 0.3816], ["C", 0.3333, 0.5, 0.3816], ["C", 0.5, 0.8333, 0.3816], ["C", 0.5, 0.3333, 0.3816], ["C", 0.6667, 0.6667, 0.3816], ["C", 0.8333, 0.0, 0.3816], ["C", 0.6667, 0.1667, 0.3816], ["C", 0.8333, 0.5, 0.3816], ["C", 0.0, 0.8333, 0.3816], ["C", 0.0, 0.3333, 0.3816], ["H", 0.1667, 0.6667, 0.3572], ["H", 0.3333, 0.0, 0.3572], ["H", 0.1667, 0.1667, 0.3572], ["H", 0.3333, 0.5, 0.3572], ["H", 0.5, 0.8333, 0.3572], ["H", 0.5, 0.3333, 0.3572], ["H", 0.6667, 0.6667, 0.3572], ["H", 0.8333, 0.0, 0.3572], ["H", 0.6667, 0.1667, 0.3572], ["H", 0.8333, 0.5, 0.3572], ["H", 0.0, 0.8333, 0.3572], ["H", 0.0, 0.3333, 0.3572], ["Si", 0.9943, 0.4943, 0.9996], ["Si", 0.1677, 0.8363, 0.9985], ["Si", 0.0024, 0.002, 0.9978], ["Si", 0.1666, 0.3351, 0.9985], ["Si", 0.3331, 0.6671, 0.0081], ["Si", 0.3314, 0.1683, 0.9999], ["Si", 0.4978, 0.5004, 0.9997], ["Si", 0.6695, 0.8371, 0.9991], ["Si", 0.4991, 0.004, 0.0004], ["Si", 0.6623, 0.3335, 0.0014], ["Si", 0.8347, 0.6638, 0.9995], ["Si", 0.8368, 0.1689, 0.001], ["C", 0.1642, 0.666, 0.0129], ["C", 0.3324, 0.0013, 0.0142], ["C", 0.1663, 0.1686, 0.014], ["C", 0.3328, 0.5001, 0.015], ["C", 0.5009, 0.8358, 0.0142], ["C", 0.4967, 0.3341, 0.0147], ["C", 0.6677, 0.668, 0.0133], ["C", 0.8351, 0.0007, 0.0141], ["C", 0.6674, 0.1679, 0.0146], ["C", 0.8318, 0.4988, 0.015], ["C", 0.0, 0.833, 0.0131], ["C", 0.0016, 0.3344, 0.0147], ["Si", 0.1653, 0.6666, 0.0579], ["Si", 0.3328, 0.0007, 0.0574], ["Si", 0.1661, 0.1667, 0.0571], ["Si", 0.3331, 0.499, 0.0585], ["Si", 0.501, 0.8344, 0.0583], ["Si", 0.4993, 0.3334, 0.0577], ["Si", 0.6676, 0.6671, 0.057], ["Si", 0.8343, 1.0, 0.0572], ["Si", 0.667, 0.1672, 0.0577], ["Si", 0.8328, 0.4997, 0.0578], ["Si", 0.9999, 0.8338, 0.0568], ["Si", 0.0, 0.333, 0.0576], ["C", 0.1667, 0.5, 0.0718], ["C", 0.3333, 0.8333, 0.0718], ["C", 0.1667, 1.0, 0.0718], ["C", 0.3333, 0.3333, 0.0718], ["C", 0.5, 0.6667, 0.0718], ["C", 0.5, 0.1667, 0.0718], ["C", 0.6667, 0.5, 0.0718], ["C", 0.8333, 0.8333, 0.0718], ["C", 0.6667, 1.0, 0.0718], ["C", 0.8333, 0.3333, 0.0718], ["C", 0.0, 0.6667, 0.0718], ["C", 0.0, 0.1667, 0.0718], ["Si", 0.1667, 0.5, 0.1151], ["Si", 0.3333, 0.8333, 0.1151], ["Si", 0.1667, 1.0, 0.1151], ["Si", 0.3333, 0.3333, 0.1151], ["Si", 0.5, 0.6667, 0.1151], ["Si", 0.5, 0.1667, 0.1151], ["Si", 0.6667, 0.5, 0.1151], ["Si", 0.8333, 0.8333, 0.1151], ["Si", 0.6667, 1.0, 0.1151], ["Si", 0.8333, 0.3333, 0.1151], ["Si", 0.0, 0.6667, 0.1151], ["Si", 0.0, 0.1667, 0.1151], ["C", 0.1667, 0.6667, 0.1295], ["C", 0.3333, 0.0, 0.1295], ["C", 0.1667, 0.1667, 0.1295], ["C", 0.3333, 0.5, 0.1295], ["C", 0.5, 0.8333, 0.1295], ["C", 0.5, 0.3333, 0.1295], ["C", 0.6667, 0.6667, 0.1295], ["C", 0.8333, 0.0, 0.1295], ["C", 0.6667, 0.1667, 0.1295], ["C", 0.8333, 0.5, 0.1295], ["C", 0.0, 0.8333, 0.1295], ["C", 0.0, 0.3333, 0.1295], ["Si", 0.1667, 0.6667, 0.1726], ["Si", 0.3333, 0.0, 0.1726], ["Si", 0.1667, 0.1667, 0.1726], ["Si", 0.3333, 0.5, 0.1726], ["Si", 0.5, 0.8333, 0.1726], ["Si", 0.5, 0.3333, 0.1726], ["Si", 0.6667, 0.6667, 0.1726], ["Si", 0.8333, 0.0, 0.1726], ["Si", 0.6667, 0.1667, 0.1726], ["Si", 0.8333, 0.5, 0.1726], ["Si", 0.0, 0.8333, 0.1726], ["Si", 0.0, 0.3333, 0.1726], ["C", 1.0, 0.5, 0.1869], ["C", 0.1667, 0.8333, 0.1869], ["C", 0.0, 0.0, 0.1869], ["C", 0.1667, 0.3333, 0.1869], ["C", 0.3333, 0.6667, 0.1869], ["C", 0.3333, 0.1667, 0.1869], ["C", 0.5, 0.5, 0.1869], ["C", 0.6667, 0.8333, 0.1869], ["C", 0.5, 1.0, 0.1869], ["C", 0.6667, 0.3333, 0.1869], ["C", 0.8333, 0.6667, 0.1869], ["C", 0.8333, 0.1667, 0.1869], ["Si", 1.0, 0.5, 0.2301], ["Si", 0.1667, 0.8333, 0.2301], ["Si", 0.0, 0.0, 0.2301], ["Si", 0.1667, 0.3333, 0.2301], ["Si", 0.3333, 0.6667, 0.2301], ["Si", 0.3333, 0.1667, 0.2301], ["Si", 0.5, 0.5, 0.2301], ["Si", 0.6667, 0.8333, 0.2301], ["Si", 0.5, 1.0, 0.2301], ["Si", 0.6667, 0.3333, 0.2301], ["Si", 0.8333, 0.6667, 0.2301], ["Si", 0.8333, 0.1667, 0.2301], ["C", 0.1667, 0.6667, 0.2445], ["C", 0.3333, 0.0, 0.2445], ["C", 0.1667, 0.1667, 0.2445], ["C", 0.3333, 0.5, 0.2445], ["C", 0.5, 0.8333, 0.2445], ["C", 0.5, 0.3333, 0.2445], ["C", 0.6667, 0.6667, 0.2445], ["C", 0.8333, 0.0, 0.2445], ["C", 0.6667, 0.1667, 0.2445], ["C", 0.8333, 0.5, 0.2445], ["C", 0.0, 0.8333, 0.2445], ["C", 0.0, 0.3333, 0.2445], ["H", 0.1667, 0.6667, 0.269], ["H", 0.3333, 0.0, 0.269], ["H", 0.1667, 0.1667, 0.269], ["H", 0.3333, 0.5, 0.269], ["H", 0.5, 0.8333, 0.269], ["H", 0.5, 0.3333, 0.269], ["H", 0.6667, 0.6667, 0.269], ["H", 0.8333, 0.0, 0.269], ["H", 0.6667, 0.1667, 0.269], ["H", 0.8333, 0.5, 0.269], ["H", 0.0, 0.8333, 0.269], ["H", 0.0, 0.3333, 0.269], ["Hf", 0.745, 0.1624, 0.8713], ["O", 0.853, 0.6794, 0.6646], ["O", 0.3362, 0.7993, 0.8536], ["N", 0.0105, 0.0261, 0.6679], ["O", 0.5557, 0.9591, 0.8991], ["Hf", 0.0384, 0.864, 0.6874], ["O", 0.8327, 0.0987, 0.9058], ["O", 0.1734, 0.843, 0.9615], ["O", 0.5701, 0.1393, 0.8437], ["Zr", 0.8153, 0.5019, 0.6961], ["O", 0.2877, 0.035, 0.8387], ["O", 0.3163, 0.4663, 0.7138], ["N", 0.7982, 0.8838, 0.7859], ["O", 0.649, 0.4238, 0.8457], ["Zr", 0.2083, 0.3689, 0.7565], ["O", 0.5307, 0.6469, 0.9054], ["O", 0.949, 0.7104, 0.72], ["O", 0.886, 0.7685, 0.8435], ["O", 0.158, 0.0265, 0.7166], ["O", 0.2234, 0.4799, 0.8417], ["N", 0.9956, 0.255, 0.7799], ["O", 0.6784, 0.3347, 0.7287], ["N", 0.6728, 0.3501, 0.6662], ["Zr", 0.5445, 0.646, 0.6969], ["N", 0.0267, 0.0749, 0.8356], ["O", 0.8424, 0.1677, 0.9632], ["O", 0.3998, 0.2639, 0.7241], ["O", 0.9963, 0.5113, 0.6633], ["Zr", 0.3048, 0.7364, 0.7592], ["Hf", 0.7472, 0.8491, 0.8311], ["Zr", 0.402, 0.5823, 0.8115], ["Zr", 0.4895, 0.2713, 0.9273], ["O", 0.5082, 0.0089, 0.9634], ["Hf", 0.0272, 0.418, 0.8123], ["O", 0.9481, 0.5432, 0.8983], ["Zr", 0.5173, 0.1851, 0.6933], ["N", 0.4859, 0.5039, 0.9609], ["O", 0.7997, 0.8729, 0.7239], ["Hf", 0.3749, 0.8378, 0.6936], ["N", 0.486, 0.7742, 0.7249], ["Hf", 0.824, 0.4604, 0.9326], ["N", 0.5022, 0.0192, 0.6664], ["Hf", 0.4598, 0.2345, 0.8278], ["O", 0.6693, 0.5018, 0.9117], ["O", 0.1751, 0.3494, 0.6617], ["Hf", 0.1546, 0.2621, 0.8636], ["O", 0.3313, 0.6621, 0.6642], ["Hf", 0.6661, 0.0132, 0.9378], ["N", 0.0261, 0.5918, 0.8349], ["Zr", 0.8526, 0.2915, 0.7515], ["Zr", 0.5401, 0.5042, 0.8736], ["O", 0.6814, 0.986, 0.8426], ["N", 0.2117, 0.5408, 0.7809], ["O", 0.137, 0.8431, 0.8961], ["N", 0.0522, 0.2495, 0.7177], ["Hf", 0.8617, 0.7658, 0.7545], ["Zr", 0.1363, 0.4906, 0.6949], ["O", 0.6491, 0.3339, 0.964], ["Zr", 0.0934, 0.5299, 0.875], ["O", 0.9451, 0.438, 0.7186], ["O", 0.0582, 0.91, 0.7713], ["Hf", 0.1685, 0.9888, 0.9316], ["Zr", 0.3428, 0.856, 0.8972], ["O", 0.6564, 0.5734, 0.7216], ["O", 0.3471, 0.1795, 0.664], ["O", 0.8344, 0.1706, 0.6637], ["O", 0.2134, 0.1929, 0.7727], ["O", 0.4317, 0.4761, 0.7756], ["N", 0.0186, 0.0136, 0.9589], ["Zr", 0.0096, 0.0713, 0.7903], ["O", 0.6586, 0.8202, 0.6661], ["N", 0.4778, 0.218, 0.783], ["O", 0.3326, 0.1653, 0.962], ["N", 0.1046, 0.0862, 0.8957], ["O", 0.974, 0.4845, 0.963], ["O", 0.8439, 0.3977, 0.7919], ["Zr", 0.3188, 0.4848, 0.9269], ["N", 0.7346, 0.0918, 0.7344], ["Zr", 0.6515, 0.8994, 0.7549], ["O", 0.494, 0.5037, 0.6629], ["Zr", 0.2206, 0.2306, 0.6942], ["O", 0.1233, 0.3636, 0.9007], ["N", 0.9472, 0.3052, 0.8543], ["Zr", 0.0895, 0.9403, 0.8596], ["O", 0.2664, 0.6477, 0.9097], ["O", 0.3635, 0.3491, 0.8411], ["N", 0.1707, 0.3493, 0.9601], ["O", 0.3958, 0.9977, 0.7248], ["Hf", 0.6569, 0.6625, 0.9402], ["Zr", 0.451, 0.9365, 0.8218], ["O", 0.376, 0.0669, 0.9119], ["Zr", 0.8687, 0.0742, 0.6984], ["N", 0.6656, 0.8439, 0.9599], ["Hf", 0.2872, 0.0556, 0.7568], ["N", 0.2009, 0.6796, 0.7179], ["O", 0.8253, 0.6433, 0.9614], ["O", 0.7525, 0.5819, 0.7798], ["N", 0.4909, 0.8032, 0.7925], ["N", 0.3752, 0.3509, 0.9021], ["Hf", 0.5614, 0.4016, 0.7564], ["O", 0.1868, 0.8425, 0.6638], ["Zr", 0.0187, 0.1761, 0.9322], ["Zr", 0.8346, 0.5616, 0.8226], ["O", 0.3077, 0.9035, 0.7841], ["O", 0.6923, 0.2613, 0.9098], ["N", 0.5736, 0.657, 0.8404]]}, "structure_after_r2scan": {"lattice_angstrom": [[9.228, 5.328, 0.0], [-9.228, 5.328, 0.0], [0.0, 0.0, 43.764]], "sites_fractional": [["Si", 0.9968, 0.4998, 0.6255], ["Si", 0.172, 0.8339, 0.625], ["Si", 0.9996, 0.0037, 0.6277], ["Si", 0.1665, 0.334, 0.6243], ["Si", 0.3319, 0.663, 0.6254], ["Si", 0.3347, 0.1676, 0.6254], ["Si", 0.4993, 0.5002, 0.6258], ["Si", 0.666, 0.8325, 0.6272], ["Si", 0.5015, 0.0022, 0.6274], ["Si", 0.6655, 0.3333, 0.6269], ["Si", 0.8323, 0.6649, 0.6261], ["Si", 0.8316, 0.1669, 0.6259], ["C", 0.1663, 0.6654, 0.6115], ["C", 0.3348, 0.0013, 0.6115], ["C", 0.1667, 0.1664, 0.6119], ["C", 0.3335, 0.4996, 0.6109], ["C", 0.4996, 0.8327, 0.6128], ["C", 0.4998, 0.3341, 0.6118], ["C", 0.6673, 0.6674, 0.6122], ["C", 0.8322, 0.9993, 0.6124], ["C", 0.6666, 0.1675, 0.6119], ["C", 0.8317, 0.5, 0.6116], ["C", 0.0015, 0.8346, 0.6133], ["C", 0.9989, 0.3339, 0.6116], ["Si", 0.1665, 0.6662, 0.5685], ["Si", 0.3339, 0.0004, 0.5686], ["Si", 0.1665, 0.1661, 0.5687], ["Si", 0.3336, 0.5, 0.5683], ["Si", 0.5002, 0.8334, 0.5692], ["Si", 0.5, 0.3334, 0.5688], ["Si", 0.6668, 0.6669, 0.5689], ["Si", 0.8329, 0.9995, 0.5691], ["Si", 0.6664, 0.1667, 0.569], ["Si", 0.8326, 0.4996, 0.5686], ["Si", 0.0002, 0.8338, 0.5692], ["Si", 0.9993, 0.3333, 0.5686], ["C", 0.1667, 0.5, 0.5544], ["C", 0.3333, 0.8333, 0.5544], ["C", 0.1667, 1.0, 0.5544], ["C", 0.3333, 0.3333, 0.5544], ["C", 0.5, 0.6667, 0.5544], ["C", 0.5, 0.1667, 0.5544], ["C", 0.6667, 0.5, 0.5544], ["C", 0.8333, 0.8333, 0.5544], ["C", 0.6667, 1.0, 0.5544], ["C", 0.8333, 0.3333, 0.5544], ["C", 0.0, 0.6667, 0.5544], ["C", 0.0, 0.1667, 0.5544], ["Si", 0.1667, 0.5, 0.5111], ["Si", 0.3333, 0.8333, 0.5111], ["Si", 0.1667, 1.0, 0.5111], ["Si", 0.3333, 0.3333, 0.5111], ["Si", 0.5, 0.6667, 0.5111], ["Si", 0.5, 0.1667, 0.5111], ["Si", 0.6667, 0.5, 0.5111], ["Si", 0.8333, 0.8333, 0.5111], ["Si", 0.6667, 1.0, 0.5111], ["Si", 0.8333, 0.3333, 0.5111], ["Si", 0.0, 0.6667, 0.5111], ["Si", 0.0, 0.1667, 0.5111], ["C", 0.1667, 0.6667, 0.4967], ["C", 0.3333, 0.0, 0.4967], ["C", 0.1667, 0.1667, 0.4967], ["C", 0.3333, 0.5, 0.4967], ["C", 0.5, 0.8333, 0.4967], ["C", 0.5, 0.3333, 0.4967], ["C", 0.6667, 0.6667, 0.4967], ["C", 0.8333, 0.0, 0.4967], ["C", 0.6667, 0.1667, 0.4967], ["C", 0.8333, 0.5, 0.4967], ["C", 0.0, 0.8333, 0.4967], ["C", 0.0, 0.3333, 0.4967], ["Si", 0.1667, 0.6667, 0.4536], ["Si", 0.3333, 0.0, 0.4536], ["Si", 0.1667, 0.1667, 0.4536], ["Si", 0.3333, 0.5, 0.4536], ["Si", 0.5, 0.8333, 0.4536], ["Si", 0.5, 0.3333, 0.4536], ["Si", 0.6667, 0.6667, 0.4536], ["Si", 0.8333, 0.0, 0.4536], ["Si", 0.6667, 0.1667, 0.4536], ["Si", 0.8333, 0.5, 0.4536], ["Si", 0.0, 0.8333, 0.4536], ["Si", 0.0, 0.3333, 0.4536], ["C", 1.0, 0.5, 0.4393], ["C", 0.1667, 0.8333, 0.4393], ["C", 0.0, 0.0, 0.4393], ["C", 0.1667, 0.3333, 0.4393], ["C", 0.3333, 0.6667, 0.4393], ["C", 0.3333, 0.1667, 0.4393], ["C", 0.5, 0.5, 0.4393], ["C", 0.6667, 0.8333, 0.4393], ["C", 0.5, 1.0, 0.4393], ["C", 0.6667, 0.3333, 0.4393], ["C", 0.8333, 0.6667, 0.4393], ["C", 0.8333, 0.1667, 0.4393], ["Si", 1.0, 0.5, 0.3961], ["Si", 0.1667, 0.8333, 0.3961], ["Si", 0.0, 0.0, 0.3961], ["Si", 0.1667, 0.3333, 0.3961], ["Si", 0.3333, 0.6667, 0.3961], ["Si", 0.3333, 0.1667, 0.3961], ["Si", 0.5, 0.5, 0.3961], ["Si", 0.6667, 0.8333, 0.3961], ["Si", 0.5, 1.0, 0.3961], ["Si", 0.6667, 0.3333, 0.3961], ["Si", 0.8333, 0.6667, 0.3961], ["Si", 0.8333, 0.1667, 0.3961], ["C", 0.1667, 0.6667, 0.3816], ["C", 0.3333, 0.0, 0.3816], ["C", 0.1667, 0.1667, 0.3816], ["C", 0.3333, 0.5, 0.3816], ["C", 0.5, 0.8333, 0.3816], ["C", 0.5, 0.3333, 0.3816], ["C", 0.6667, 0.6667, 0.3816], ["C", 0.8333, 0.0, 0.3816], ["C", 0.6667, 0.1667, 0.3816], ["C", 0.8333, 0.5, 0.3816], ["C", 0.0, 0.8333, 0.3816], ["C", 0.0, 0.3333, 0.3816], ["H", 0.1667, 0.6667, 0.3572], ["H", 0.3333, 0.0, 0.3572], ["H", 0.1667, 0.1667, 0.3572], ["H", 0.3333, 0.5, 0.3572], ["H", 0.5, 0.8333, 0.3572], ["H", 0.5, 0.3333, 0.3572], ["H", 0.6667, 0.6667, 0.3572], ["H", 0.8333, 0.0, 0.3572], ["H", 0.6667, 0.1667, 0.3572], ["H", 0.8333, 0.5, 0.3572], ["H", 0.0, 0.8333, 0.3572], ["H", 0.0, 0.3333, 0.3572], ["Si", 0.9952, 0.4953, 0.9998], ["Si", 0.1672, 0.8323, 0.9994], ["Si", 0.0019, 0.9993, 0.9976], ["Si", 0.1668, 0.3322, 0.9977], ["Si", 0.3327, 0.6654, 0.0076], ["Si", 0.3288, 0.163, 0.9996], ["Si", 0.4995, 0.5009, 0.9993], ["Si", 0.6692, 0.8362, 0.999], ["Si", 0.499, 0.0042, 0.0005], ["Si", 0.664, 0.3332, 0.001], ["Si", 0.8349, 0.6635, 0.0003], ["Si", 0.8373, 0.1678, 0.0005], ["C", 0.1645, 0.6642, 0.0139], ["C", 0.3321, 0.9989, 0.0146], ["C", 0.1658, 0.1663, 0.0139], ["C", 0.3324, 0.4984, 0.0145], ["C", 0.5001, 0.835, 0.0139], ["C", 0.4963, 0.3318, 0.0139], ["C", 0.668, 0.6678, 0.0138], ["C", 0.8351, 0.0001, 0.014], ["C", 0.6684, 0.1677, 0.0144], ["C", 0.8317, 0.4977, 0.0152], ["C", 0.0006, 0.832, 0.0136], ["C", 0.0021, 0.3338, 0.0141], ["Si", 0.1655, 0.666, 0.0581], ["Si", 0.3328, 0.0002, 0.0574], ["Si", 0.1659, 0.1662, 0.0568], ["Si", 0.3327, 0.4986, 0.0581], ["Si", 0.5006, 0.8341, 0.0581], ["Si", 0.4991, 0.333, 0.0572], ["Si", 0.6676, 0.6671, 0.0571], ["Si", 0.8345, 0.9998, 0.057], ["Si", 0.6672, 0.1673, 0.0575], ["Si", 0.8326, 0.4991, 0.0577], ["Si", 0.0001, 0.8338, 0.0569], ["Si", 0.0002, 0.3328, 0.0571], ["C", 0.1667, 0.5, 0.0718], ["C", 0.3333, 0.8333, 0.0718], ["C", 0.1667, 1.0, 0.0718], ["C", 0.3333, 0.3333, 0.0718], ["C", 0.5, 0.6667, 0.0718], ["C", 0.5, 0.1667, 0.0718], ["C", 0.6667, 0.5, 0.0718], ["C", 0.8333, 0.8333, 0.0718], ["C", 0.6667, 1.0, 0.0718], ["C", 0.8333, 0.3333, 0.0718], ["C", 0.0, 0.6667, 0.0718], ["C", 0.0, 0.1667, 0.0718], ["Si", 0.1667, 0.5, 0.1151], ["Si", 0.3333, 0.8333, 0.1151], ["Si", 0.1667, 1.0, 0.1151], ["Si", 0.3333, 0.3333, 0.1151], ["Si", 0.5, 0.6667, 0.1151], ["Si", 0.5, 0.1667, 0.1151], ["Si", 0.6667, 0.5, 0.1151], ["Si", 0.8333, 0.8333, 0.1151], ["Si", 0.6667, 1.0, 0.1151], ["Si", 0.8333, 0.3333, 0.1151], ["Si", 0.0, 0.6667, 0.1151], ["Si", 0.0, 0.1667, 0.1151], ["C", 0.1667, 0.6667, 0.1295], ["C", 0.3333, 0.0, 0.1295], ["C", 0.1667, 0.1667, 0.1295], ["C", 0.3333, 0.5, 0.1295], ["C", 0.5, 0.8333, 0.1295], ["C", 0.5, 0.3333, 0.1295], ["C", 0.6667, 0.6667, 0.1295], ["C", 0.8333, 0.0, 0.1295], ["C", 0.6667, 0.1667, 0.1295], ["C", 0.8333, 0.5, 0.1295], ["C", 0.0, 0.8333, 0.1295], ["C", 0.0, 0.3333, 0.1295], ["Si", 0.1667, 0.6667, 0.1726], ["Si", 0.3333, 0.0, 0.1726], ["Si", 0.1667, 0.1667, 0.1726], ["Si", 0.3333, 0.5, 0.1726], ["Si", 0.5, 0.8333, 0.1726], ["Si", 0.5, 0.3333, 0.1726], ["Si", 0.6667, 0.6667, 0.1726], ["Si", 0.8333, 0.0, 0.1726], ["Si", 0.6667, 0.1667, 0.1726], ["Si", 0.8333, 0.5, 0.1726], ["Si", 0.0, 0.8333, 0.1726], ["Si", 0.0, 0.3333, 0.1726], ["C", 1.0, 0.5, 0.1869], ["C", 0.1667, 0.8333, 0.1869], ["C", 0.0, 0.0, 0.1869], ["C", 0.1667, 0.3333, 0.1869], ["C", 0.3333, 0.6667, 0.1869], ["C", 0.3333, 0.1667, 0.1869], ["C", 0.5, 0.5, 0.1869], ["C", 0.6667, 0.8333, 0.1869], ["C", 0.5, 1.0, 0.1869], ["C", 0.6667, 0.3333, 0.1869], ["C", 0.8333, 0.6667, 0.1869], ["C", 0.8333, 0.1667, 0.1869], ["Si", 1.0, 0.5, 0.2301], ["Si", 0.1667, 0.8333, 0.2301], ["Si", 0.0, 0.0, 0.2301], ["Si", 0.1667, 0.3333, 0.2301], ["Si", 0.3333, 0.6667, 0.2301], ["Si", 0.3333, 0.1667, 0.2301], ["Si", 0.5, 0.5, 0.2301], ["Si", 0.6667, 0.8333, 0.2301], ["Si", 0.5, 1.0, 0.2301], ["Si", 0.6667, 0.3333, 0.2301], ["Si", 0.8333, 0.6667, 0.2301], ["Si", 0.8333, 0.1667, 0.2301], ["C", 0.1667, 0.6667, 0.2445], ["C", 0.3333, 0.0, 0.2445], ["C", 0.1667, 0.1667, 0.2445], ["C", 0.3333, 0.5, 0.2445], ["C", 0.5, 0.8333, 0.2445], ["C", 0.5, 0.3333, 0.2445], ["C", 0.6667, 0.6667, 0.2445], ["C", 0.8333, 0.0, 0.2445], ["C", 0.6667, 0.1667, 0.2445], ["C", 0.8333, 0.5, 0.2445], ["C", 0.0, 0.8333, 0.2445], ["C", 0.0, 0.3333, 0.2445], ["H", 0.1667, 0.6667, 0.269], ["H", 0.3333, 0.0, 0.269], ["H", 0.1667, 0.1667, 0.269], ["H", 0.3333, 0.5, 0.269], ["H", 0.5, 0.8333, 0.269], ["H", 0.5, 0.3333, 0.269], ["H", 0.6667, 0.6667, 0.269], ["H", 0.8333, 0.0, 0.269], ["H", 0.6667, 0.1667, 0.269], ["H", 0.8333, 0.5, 0.269], ["H", 0.0, 0.8333, 0.269], ["H", 0.0, 0.3333, 0.269], ["Hf", 0.7353, 0.1262, 0.8691], ["O", 0.8398, 0.6653, 0.6643], ["O", 0.3056, 0.7454, 0.8557], ["N", 0.0042, 0.0105, 0.6677], ["O", 0.5415, 0.9293, 0.9004], ["Hf", 0.0286, 0.8427, 0.6866], ["O", 0.8279, 0.0869, 0.906], ["O", 0.1708, 0.8276, 0.9625], ["O", 0.5477, 0.0807, 0.8416], ["Zr", 0.8057, 0.48, 0.6965], ["O", 0.2656, 0.9786, 0.8382], ["O", 0.2885, 0.4313, 0.7148], ["N", 0.7771, 0.8431, 0.784], ["O", 0.6346, 0.3744, 0.8452], ["Zr", 0.1977, 0.3331, 0.7564], ["O", 0.5343, 0.6297, 0.9046], ["O", 0.9398, 0.6872, 0.7185], ["O", 0.8594, 0.7115, 0.8455], ["O", 0.1476, 0.0018, 0.7156], ["O", 0.2089, 0.4423, 0.8395], ["N", 0.9819, 0.216, 0.7794], ["O", 0.6663, 0.3059, 0.7279], ["N", 0.6626, 0.3351, 0.6659], ["Zr", 0.57, 0.6516, 0.6971], ["N", 0.9918, 0.0043, 0.8338], ["O", 0.8437, 0.1661, 0.9626], ["O", 0.3858, 0.2405, 0.7245], ["O", 0.9903, 0.5007, 0.6631], ["Zr", 0.2865, 0.6958, 0.7581], ["Hf", 0.7392, 0.8077, 0.8305], ["Zr", 0.3902, 0.5493, 0.8116], ["Zr", 0.4847, 0.2179, 0.9285], ["O", 0.5095, 0.0172, 0.9633], ["Hf", 0.0139, 0.381, 0.811], ["O", 0.9388, 0.441, 0.9003], ["Zr", 0.505, 0.1694, 0.6928], ["N", 0.4945, 0.5127, 0.9607], ["O", 0.7684, 0.8302, 0.7216], ["Hf", 0.3695, 0.8213, 0.6935], ["N", 0.475, 0.7452, 0.7243], ["Hf", 0.8272, 0.4563, 0.9326], ["N", 0.494, 0.005, 0.6662], ["Hf", 0.4386, 0.1931, 0.8292], ["O", 0.7433, 0.5622, 0.9083], ["O", 0.168, 0.3354, 0.6616], ["Hf", 0.1133, 0.2033, 0.8589], ["O", 0.3222, 0.6518, 0.6633], ["Hf", 0.6625, 0.0105, 0.9374], ["N", 0.0072, 0.5478, 0.836], ["Zr", 0.8474, 0.2562, 0.7493], ["Zr", 0.5805, 0.498, 0.8765], ["O", 0.6959, 0.9474, 0.8483], ["N", 0.1947, 0.5028, 0.7795], ["O", 0.1131, 0.7956, 0.8981], ["N", 0.0264, 0.2143, 0.7175], ["Hf", 0.8355, 0.7234, 0.753], ["Zr", 0.1256, 0.4688, 0.6945], ["O", 0.6562, 0.3345, 0.9633], ["Zr", 0.102, 0.4984, 0.874], ["O", 0.9348, 0.4131, 0.7178], ["O", 0.0357, 0.8722, 0.7681], ["Hf", 0.1498, 0.9569, 0.9312], ["Zr", 0.3283, 0.8169, 0.899], ["O", 0.6515, 0.5465, 0.7223], ["O", 0.3392, 0.1718, 0.6636], ["O", 0.8317, 0.1622, 0.6632], ["O", 0.1954, 0.1531, 0.7721], ["O", 0.4188, 0.4423, 0.7757], ["N", 0.0132, 0.0029, 0.9584], ["Zr", 0.9898, 0.028, 0.7884], ["O", 0.6672, 0.829, 0.6655], ["N", 0.4574, 0.1796, 0.784], ["O", 0.3233, 0.1464, 0.962], ["N", 0.0883, 0.0464, 0.8939], ["O", 0.9792, 0.493, 0.9633], ["O", 0.8324, 0.3612, 0.7902], ["Zr", 0.3329, 0.4587, 0.9252], ["N", 0.7157, 0.0588, 0.7327], ["Zr", 0.6317, 0.8716, 0.7559], ["O", 0.4989, 0.5103, 0.663], ["Zr", 0.199, 0.2045, 0.6941], ["O", 0.1431, 0.3298, 0.8978], ["N", 0.9407, 0.2562, 0.8512], ["Zr", 0.0666, 0.8868, 0.86], ["O", 0.2629, 0.612, 0.911], ["O", 0.3077, 0.2691, 0.8383], ["N", 0.1741, 0.337, 0.9589], ["O", 0.3883, 0.9798, 0.724], ["Hf", 0.6672, 0.6701, 0.9399], ["Zr", 0.4004, 0.8868, 0.8218], ["O", 0.3515, 0.0217, 0.9118], ["Zr", 0.8418, 0.0406, 0.6957], ["N", 0.6655, 0.845, 0.9598], ["Hf", 0.2688, 0.0193, 0.7561], ["N", 0.1916, 0.6623, 0.7166], ["O", 0.8266, 0.646, 0.9627], ["O", 0.738, 0.5439, 0.7792], ["N", 0.4702, 0.7714, 0.7933], ["N", 0.4236, 0.3381, 0.9028], ["Hf", 0.5459, 0.3629, 0.7572], ["O", 0.1816, 0.8319, 0.6632], ["Zr", 0.0161, 0.1658, 0.9318], ["Zr", 0.8174, 0.5145, 0.8214], ["O", 0.2746, 0.8568, 0.7823], ["O", 0.6713, 0.2334, 0.9108], ["N", 0.5623, 0.6091, 0.8388]]}, "definitions": "The barrier for holes is the channel's valence edge less the insulator's, and that for electrons is the insulator's conduction edge less the channel's. By our own rule, the glass's valence edge passes over one filled level for every 20 anions, which in oxides usually puts it 0.2 to 0.7 eV under the highest, and with nitrogen can put it further. Its conduction edge passes over up to as many empty levels that are spread over fewer than ten atoms.", "run_times": ["r²SCAN and HSE06 on the channel's crystal (8 atoms): 8 s on 16 vCPUs (Intel Xeon).", "melt, quench and vibrations of the glass with PET-MAD, 6 runs (104 atoms): 1,977 to 2,547 s each on 4 vCPUs (AMD EPYC).", "r²SCAN relaxation of the glass in the DFT code, 6 runs (104 atoms): 116 to 1,051 s each on 16 vCPUs (AMD EPYC, Intel Xeon).", "levels of the glass in the DFT code, once with HSE06 and twice with dielectric-dependent PBE0, 6 runs (104 atoms): 361 to 613 s each on 16 vCPUs (AMD EPYC, Intel Xeon).", "melt and quench of the insulator on the channel with PET-MAD, 10 runs (274 atoms): 1,309 to 3,996 s each on 16 vCPUs (AMD EPYC).", "r²SCAN relaxation of the stack in the DFT code, 10 runs (370 atoms): 213 to 628 s each on 16 vCPUs (AMD EPYC, Intel Xeon)."]}